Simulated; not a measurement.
{"formula": "TbOs2Si2", "space_group": "I4/mmm", "property": "Bader charges", "method": {"name": "r²SCAN, with Bader's analysis of the density", "program": "our DFT code", "known_error": "In our tests on ten compounds of lanthanides with 4f in the core, our DFT code's charge on the lanthanide was 0.03 to 0.08 e higher than VASP's, and no other element's differed by more."}, "notes": ["A Bader charge is not an oxidation state: in a salt it's usually smaller, and in an alloy it also counts how the atoms share the space.", "Our own script averages the atoms' charges, and gives any maximum of the density on a bond between two like atoms of a non-metal or metalloid to those atoms.", "Electrons between the atoms, as in an electride, count as an atom's unless the density has a maximum there.", "The values leave out spin–orbit coupling.", "The remaining notes are on the crystal's structure and ground state.", "Tb is calculated as trivalent, with its 4f electrons held in the core, so their moment and levels are left out. Its PAW file is pslibrary's, regenerated with an added f projector that was set by agreement with VASP.", "The ground state's values with spin–orbit coupling are our DFT code's without it, plus the changes that VASP finds in r²SCAN, since our DFT code can't add it with our PAW files that hold 4f electrons in the core."], "values": {"mean_charges_e": {"Tb": 1.7, "Os": -1.53, "Si": 0.68}, "mean_basin_volumes_Å3": {"Tb": 15.9, "Os": 21.6, "Si": 12.2}}, "structure": {"cell": {"a": 4.166, "c": 9.625}, "sites": [["Tb", "2a", 0, 0, 0], ["Os", "4d", 0, 0.5, 0.25], ["Si", "4e", 0, 0, 0.3701]], "relaxed_in": "r²SCAN", "starting_structure": "a measured one from the Crystallography Open Database"}, "ground_state": {"method": "r²SCAN", "program": "our DFT code", "energy_above_hull_meV_per_atom": 0, "magnetic_order_without_4f_moments": "none"}, "run_times": {"this_property": ["Our DFT code, r²SCAN single point with Bader charges (5 atoms, 1,125 k-points): 27 s on 4 vCPUs (AMD EPYC)."]}}